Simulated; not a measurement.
{"formula": "BaSi2", "space_group": "Pnma", "property": "band gap under pressure", "method": {"name": "r²SCAN, from cells of slightly less and more volume with the shape and atoms relaxed, at 0 K", "program": "dft", "known_error": "In our tests of r²SCAN on nine mostly stiff crystals without moments, the gap's dE/d ln V was on average 1.0 eV from the measured one and its dE/dP 7 meV per GPa, though a soft crystal's error per GPa can be many times that."}, "structure": {"cell": {"a": 9.019, "b": 6.762, "c": 11.605}, "sites": [["Ba", "4c", 0.0142, 0.25, 0.1923], ["Ba", "4c", 0.3418, 0.25, 0.9047], ["Si", "4c", 0.1981, 0.25, 0.4667], ["Si", "4c", 0.4142, 0.25, 0.5897], ["Si", "8d", 0.1948, 0.0733, 0.6445]], "relaxed_in": "r²SCAN", "starting_structure": "a calculated one from the Materials Project"}, "values": {"gap_slope_with_pressure_meV_per_GPa": -64.0, "gap_slope_with_log_volume_eV": 2.15, "least_direct_gap_slope_with_log_volume_eV": 1.86, "hydrostatic_bulk_modulus_GPa": 33.7}, "measured": ["The measured bulk modulus is 27.9 GPa (quoted by Wang et al., Physical Review B, 2015).", "Crystals usually soften as they warm, so a modulus that is measured at room temperature tends to lie below the true one at 0 K.", "Measured: bulk modulus 27.94 GPa (powder, high-pressure X-ray diffraction)."], "ground_state": {"method": "r²SCAN", "program": "dft", "energy_above_hull_meV_per_atom": 0, "band_gap_eV": 1.03, "magnetic_order": "none"}, "notes_on_the_results": {"notes": ["With 2% less and more volume (steps of 0.02 in ln V), and the shape and atoms relaxed, the pressure changes by +0.71 and −0.64 GPa, which is a bulk modulus of 33.7 GPa. Each 1% of volume changes a by 0.44%, b by 0.28% and c by 0.29%.", "The r²SCAN gap changes by −42 meV when squeezed and by +44 meV when stretched, so dE/d ln V is 2.15 eV and dE/dP is −64.0 meV per GPa.", "The least direct gap changes by −38 meV when squeezed and by +37 meV when stretched, so its dE/d ln V is 1.86 eV and its dE/dP is −55.4 meV per GPa.", "The remaining notes are on the crystal's structure and ground state.", "At its size, the gap in r²SCAN is typically 20 to 40% too narrow, by our tests, and can be under half the real one."]}, "run_times": {"this_property": ["r²SCAN relaxation in a fixed cell, 8 runs (24 atoms, 60 k-points): from 12 s (2 steps) to 32 s (4 steps) on 16 vCPUs (AMD EPYC), summing to 2.8 min.", "r²SCAN single point with band energies, 3 runs (24 atoms, 18 k-points, bands at 36 k-points): 13 to 15 s each on 16 vCPUs (AMD EPYC), summing to 43 s.", "Together these used 56 vCPU-minutes."]}}